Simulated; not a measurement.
{"formula": "V6RhSi", "space_group": "Pm-3", "property": "electric field gradients and quadrupole couplings", "method": {"name": "r²SCAN", "program": "dft", "known_error": "In our tests on 74 crystals, 83 quadrupole couplings of various elements lay typically 10% from the measured ones, and within 25% four times in five, though small ones can be far off."}, "notes": ["The gradients are for atoms at rest. Vzz is the tensor's principal value of largest size. A coupling is the size of eQVzz/h, for the isotope's tabulated quadrupole moment Q (Stone, IAEA, INDC(NDS)-0833, 2021)."], "values": {"sites": {"V": {"Vzz_1e21_V_per_m2": -2.46, "asymmetry": 0.08, "Vzz_axis": "along ⟨100⟩", "isotope": "51V", "quadrupole_coupling_size_MHz": 3.09, "highest_NQR_line_MHz": 0.662}, "Rh": {"Vzz_1e21_V_per_m2": 0.0}, "Si": {"Vzz_1e21_V_per_m2": 0.0}}}, "structure": {"cell": {"a": 4.713}, "sites": [["V", "6f", 0.2517, 0, 0.5], ["Rh", "1a", 0, 0, 0], ["Si", "1b", 0.5, 0.5, 0.5]], "relaxed_in": "r²SCAN", "starting_structure": "a calculated one, made by putting other elements into a structure from the Materials Project or the Crystallography Open Database and relaxing it with the learned potential PET-OMat"}, "ground_state": {"method": "r²SCAN", "program": "dft", "energy_above_hull_meV_per_atom": 23, "magnetic_order": "none"}, "notes_on_the_results": {"notes": ["Among the atoms of V, Vzz lies along 3 different directions.", "By Löwdin's projections, V's d orbitals hold 4.02 electrons, and dxy + dx²−y² − (dxz + dyz)/2 − dz² is +0.15, with z along the axis of Vzz. These counts move charge from anions to cations, so they compare only between sites with like neighbours, and to about 0.03 electron. A positive imbalance makes Vzz more positive, but uneven p orbitals, which aren't counted, often outweigh it."]}, "run_times": {"this_property": ["r²SCAN single point with electric field gradients (8 atoms, 4,000 k-points): 11 s on 16 vCPUs (AMD EPYC).", "r²SCAN single point with electric field gradients (8 atoms, 2,000 k-points): 13 s on 4 vCPUs (AMD EPYC).", "r²SCAN single point (8 atoms, 864 k-points): 11 s on 4 vCPUs (AMD EPYC).", "Together these used 4.5 vCPU-minutes."]}}